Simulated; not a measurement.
{"formula": "V2WMn", "space_group": "P4/mmm", "property": "magnetic moments under pressure", "method": {"name": "r²SCAN, from cells of slightly less and more volume with the shape and atoms relaxed, at 0 K", "program": "dft", "known_error": "In our tests of r²SCAN on three strongly magnetic metals, the net moment's fall with pressure was within 12% of the measured one in two of them, but three times too small in YFe₂, and in 29 crystals whose d ln m/d ln V was 1 or more, another meta-GGA found no magnetic order in half, and typically differed by a factor of two in the rest."}, "notes": ["r²SCAN can give V, Cr or Mn moments that are too large, or that the real metal lacks, and may then make it far too soft. In one test, on ten metals in which a third or more of the atoms were of those elements and had at least 1 μB, three bulk moduli were 24 to 43% below the measured ones, and the rest within 18%.", "The values leave out spin–orbit coupling.", "The remaining notes are on the crystal's structure and ground state.", "r²SCAN can give a metal moments that are too large, or that the real one lacks, and can choose the wrong order."], "structure": {"cell": {"a": 3.031, "c": 6.066}, "sites": [["V", "2g", 0, 0, 0.2534], ["W", "1c", 0.5, 0.5, 0], ["Mn", "1d", 0.5, 0.5, 0.5]], "relaxed_in": "r²SCAN", "starting_structure": "a calculated one from the Alexandria database"}, "values": {"log_moment_slope_with_log_volume": 2.38, "hydrostatic_bulk_modulus_GPa": 151}, "ground_state": {"method": "r²SCAN", "program": "dft", "energy_above_hull_meV_per_atom": 49, "magnetic_order": "antiferromagnetic"}, "notes_on_the_results": {"notes": ["With 2% less and more volume (steps of 0.02 in ln V), and the shape and atoms relaxed, in the same magnetic order, the pressure changes by +3.10 and −2.93 GPa, which is a bulk modulus of 151 GPa. Each 1% of volume changes a by 0.33% and c by 0.34%.", "The integral of the spin density's size, which is 1.51 μB per atom, changes by −5.07% when squeezed and by +4.45% when stretched, so d ln m/d ln V is 2.38."]}, "run_times": {"this_property": ["r²SCAN relaxation in a fixed cell, 5 runs (8 atoms, 768 k-points, spin-polarised): from 8 s (1 step) to 56 s (3 steps) on 16 vCPUs, summing to 2.3 min."]}}